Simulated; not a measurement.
{"formula": "Ba6PtN", "space_group": "P-31m", "property": "plasma frequency and Fermi velocity", "method": {"name": "r²SCAN+rVV10", "program": "The DFT code and BoltzTraP2 26.3.1", "known_error": "In our tests on 28 metals, its plasma frequencies missed the measured ones by 13% in the median and were mostly too high, most of all in the magnets Fe and FeSn, at 1.7 and 2.6 times the measured."}, "notes": ["BoltzTraP2 interpolated the bands from 88 irreducible k-points. The sums over the Fermi surface are at 300 K, without spin–orbit coupling. The plasma frequency is Drude's, unscreened. All electrons are taken to have one mean free path λ, which isn't calculated. Correlations that make electrons heavier are left out.", "These are the figures of the magnetic order that is given, and can change much with that order."], "caution": "The crystal's structure or ground state is in some doubt; see the notes after the results.", "structure": {"cell": {"a": 7.806, "c": 7.465}, "sites": [["Ba", "6k", 0.2856, 0, 0.278], ["Pt", "1a", 0, 0, 0], ["N", "1b", 0, 0, 0.5]], "relaxed_in": "r²SCAN+rVV10", "starting_structure": "a calculated one from the Alexandria database"}, "values": {"plasma_frequency_eV": 1.63, "rms_fermi_velocity_1e5_m_per_s": 3.11, "resistivity_times_mean_free_path_1e-16_ohm_m2": 61.7, "lowest_plasma_frequency_eV": 1.36, "highest_plasma_frequency_eV": 2.08, "resistivity_times_mean_free_path_along_best_axis_1e-16_ohm_m2": 41.2, "resistivity_times_mean_free_path_along_worst_axis_1e-16_ohm_m2": 82.1, "spin_polarisation_of_current_percent": -23}, "ground_state": {"method": "r²SCAN+rVV10", "program": "dft", "energy_above_hull_meV_per_atom": 76, "magnetic_order": "ferromagnetic", "kind_of_order_is_decided_in_this_method": false}, "notes_on_the_results": {"notes": ["The plasma frequency is 1.36 eV in the ab plane and 2.08 along c, with a root mean square of 1.63.", "The resistivity times λ is 82.1 × 10⁻¹⁶ Ω m² in the ab plane and 41.2 along c, with a harmonic mean of 61.7.", "The mean plasma frequency is 1.01 eV for the majority spin and 1.28 eV for the minority spin, which add in squares. In these sums the two spins have 0.22 and 0.30 states per eV and atom, with root-mean-square velocities of 3.00 and 3.20 × 10⁵ m/s. With one relaxation time, the current's spin polarisation is 23%, in favour of the minority spin.", "The remaining notes are on the crystal's structure and ground state.", "The magnetic order is undecided, since a rougher run with opposed spins, which are slight within the atomic spheres, ended near or below parallel spins and wasn't followed up. DFT often gives a metal weak moments that the real one lacks, so this one's may not be real."]}, "run_times": {"this_property": ["r²SCAN+rVV10 single point with band energies, 3 runs (8 atoms, 7×7×7 k-mesh, spin-polarised): from 31 s (bands at 88 k-points) to 99 s (bands at 320 k-points) on 16 vCPUs (Intel Xeon), summing to 3.3 min.", "BoltzTraP2, band interpolation and Boltzmann transport, 2 runs (8 atoms, 11 bands): 3 s (37 irreducible k-points) and 3 s (88 irreducible k-points) on 4 vCPUs (Intel Xeon).", "Together these used 53 vCPU-minutes."]}}